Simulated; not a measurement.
{"formula": "Ba6AsP3", "space_group": "R3", "property": "Pockels effect", "method": {"name": "r²SCAN perturbation theory for χ⁽²⁾, the Raman tensors and the Born charges, and r²SCAN+rVV10 finite displacements for the vibrations at Γ, in a clamped cell at 0 K and at low optical frequency", "program": "The DFT code, with our own scripts for combining those by Veithen, Gonze and Ghosez's formula", "known_error": "In our tests on three crystals whose gaps in r²SCAN are under 1.5 eV, CdSe's r was 0.9 times the measured one, GaAs's 1.4 times, and CuCl's had the wrong sign."}, "notes": ["r is in Voigt's notation, with x along a and z along c. Symmetry gives the entries that aren't listed, and all change sign in the inverted crystal.", "Each largest value is over all polarisations of the light and directions of the field. The field's sense, which isn't given, is the one that makes r positive, and its parts' signs follow that.", "A field E changes the refractive index n by −n³rE/2."], "caution": "The crystal's structure or ground state is in some doubt; see the notes after the results.", "values": {"largest_r_pm_per_V": 0.99, "largest_n3r_pm_per_V": 16.4, "largest_n3r_over_the_permittivity_along_the_field_pm_per_V": 1.1, "of_the_largest_r": {"light_polarised": "at θ = 71° from z and φ = −34° from x", "field": "at θ = 23° from z and φ = −24° from x", "electrons_part_pm_per_V": 0.28, "ions_part_pm_per_V": 0.71, "clamped_permittivity_along_the_field": 16.2, "vibrations_that_give_most": [{"frequency_cm-1": 114, "part_pm_per_V": 0.42, "kinetic_energy": "52% on As and 46% on Ba"}, {"frequency_cm-1": 60, "part_pm_per_V": 0.41, "kinetic_energy": "85% on Ba and 13% on As"}, {"frequency_cm-1": 169, "part_pm_per_V": -0.37, "kinetic_energy": "88% on P and 11% on Ba"}]}, "of_the_largest_n3r": {"light_polarised": "at θ = 60° from z and φ = −34° from x", "field": "at θ = 28° from z and φ = −24° from x", "refractive_index": 2.562, "r_pm_per_V": 0.98, "electrons_part_pm_per_V": 0.32, "ions_part_pm_per_V": 0.66, "vibrations_that_give_most": [{"frequency_cm-1": 60, "part_pm_per_V": 0.25, "kinetic_energy": "85% on Ba and 13% on As"}, {"frequency_cm-1": 114, "part_pm_per_V": 0.24, "kinetic_energy": "52% on As and 46% on Ba"}]}, "of_the_largest_n3r_over_the_permittivity": {"light_polarised": "at θ = 54° from z and φ = −34° from x", "field": "at θ = 50° from z and φ = −24° from x", "refractive_index": 2.577, "r_pm_per_V": 0.9, "electrons_part_pm_per_V": 0.35, "ions_part_pm_per_V": 0.55, "clamped_permittivity_along_the_field": 14.0, "vibrations_that_give_most": [{"frequency_cm-1": 180, "part_pm_per_V": -0.3, "kinetic_energy": "89% on P and 10% on Ba"}, {"frequency_cm-1": 131, "part_pm_per_V": 0.22, "kinetic_energy": "69% on As and 29% on Ba"}]}, "r_pm_per_V": {"r13": 0.94, "r33": 0.62, "r51": 0.36, "r22": 0.19, "r41": -0.06, "r11": -0.01}, "electrons_parts_pm_per_V": {"r13": 0.19, "r33": 0.35, "r51": 0.17, "r22": 0.15, "r41": 0.0, "r11": 0.06}, "ions_parts_pm_per_V": {"r13": 0.75, "r33": 0.28, "r51": 0.19, "r22": 0.05, "r41": -0.06, "r11": -0.07}, "refractive_indices_for_light_polarised": {"across c": 2.522, "along c": 2.69}}, "structure": {"cell": {"a": 8.194, "c": 21.343}, "sites": [["Ba", "9b", 0.0035, 0.7058, 0], ["Ba", "9b", 0.0102, 0.2955, 0.5011], ["As", "3a", 0, 0, 0.1093], ["P", "3a", 0, 0, 0.396], ["P", "3a", 0, 0, 0.6068], ["P", "3a", 0, 0, 0.8975]], "relaxed_in": "r²SCAN+rVV10", "starting_structure": "a calculated one from the Alexandria database"}, "ground_state": {"method": "r²SCAN+rVV10", "program": "dft", "energy_above_hull_meV_per_atom": 70, "magnetic_order": "none"}, "notes_on_the_results": {"notes": ["The electrons' response keeps r²SCAN's own gap, which is about 1.2 eV on its k-mesh, though a mesh can miss the band edges. The cell is clamped, as above its acoustic resonances, so the part that a piezoelectric strain adds is left out.", "The remaining notes are on the crystal's structure and ground state.", "At its size, the gap in r²SCAN+rVV10 is typically 20 to 40% too narrow, by our tests, and can be under half the real one."]}, "run_times": {"this_property": ["r²SCAN DFPT Raman tensors and χ⁽²⁾ with their ground state (10 atoms, 3×3×3 k-mesh, 5×5×5 k-mesh for the density and further k-points of its own for the field's response): 3.8 min on 16 vCPUs (Intel Xeon).", "r²SCAN+rVV10 finite-difference Γ-point phonons with their ground state (10 atoms, 4×4×4 k-mesh): 3.0 min on 16 vCPUs (Intel Xeon).", "r²SCAN DFPT permittivity and Born charges with their ground state (10 atoms, 4×4×4 k-mesh, further k-points of its own for the field's response): 38 s on 16 vCPUs (AMD EPYC).", "Together these used 2.0 vCPU-hours."]}}